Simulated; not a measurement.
{"formula": "ZnInGaO4", "space_group": "R3m", "property": "a dopant's or impurity's charge states, levels and formation energy", "of": {"defect": "interstitial Ar"}, "series": ["Guests between the atoms in ZnInGaO4 (R3m)", "Ar between the atoms in different crystals"], "results": {"r²SCAN": {"method": {"name": "r²SCAN supercell at one k-point, searched from several starting structures in PBEsol, corrected for its size, and set against HSE06's band edges, with the energies of the states that are stable or nearly so from a larger supercell of 175 atoms", "program": "VASP 6.6.1 for the supercells and the alignment of the band edges, and our DFT code for the host's permittivities, gap in HSE06 and competing phases, with our own scripts for the search, the relaxations and the size correction", "known_error": "As it's run here, against 10 measured levels of interstitials (all in Si or Ge), this method was 0.08 eV off on average, or 7% of the gap (18% at worst), where guessing mid-gap is 27% off. Any that it didn't find in the gap (2) count as at its edge. That passed our mark. The tests of the method as it's run here weren't blind: the calculation, and our rules for which values count, were refined after results on those cases had been seen, though nothing was fitted to them. Formation energies were checked only for 8 interstitial 3d metals in Si, and were 0.43 eV (16%) from measured ones on average, and mostly too low.", "formation_energies": "They are VASP's, all lowered by 0.24 eV, which is our DFT code's difference from it on single points at a charge of +2, each with its own elements. That is because VASP's PAW files here are lighter. At a charge of 0 the shifted energy still lies about 0.15 eV below our DFT code's."}, "values": {"host_band_gap_in_HSE06_eV": 3.03, "stable_charges": [2, 0], "transition_levels": [{"charges": "+2/0", "above_valence_band_eV": 1.91, "below_conduction_band_eV": 1.12}], "formation_energy_with_fermi_level_at_valence_band_top_eV": {"+2": 2.18, "+1": 4.2, "0": 5.99}, "formation_energy_with_fermi_level_in_mid_gap_eV": 5.2, "growth_for_these_energies": {"favours_the_defect": "most", "chemical_potentials_from_elements_at_0_K_eV": {"Ar": 0.0}, "in_equilibrium_with": ["elemental Ar"]}, "further_charges_may_be_stable": true}, "bader_charges": {"method": "Bader's partition of r²SCAN's density in our DFT code, on VASP's structures and spins, in units of e. They are usually much smaller than formal charges.", "by_the_cell's_charge": {"+2": {"guest": 0.0, "nearest_neighbours": [{"element": "Zn", "count": 3, "mean_charge": 1.3, "in_the_perfect_crystal": 1.32}, {"element": "Ga", "count": 1, "mean_charge": 1.97, "in_the_perfect_crystal": 1.99}, {"element": "O", "count": 3, "mean_charge": -1.09, "in_the_perfect_crystal": -1.3}]}, "0": {"guest": -0.06, "nearest_neighbours": [{"element": "Zn", "count": 3, "mean_charge": 1.33, "in_the_perfect_crystal": 1.32}, {"element": "In", "count": 3, "mean_charge": 1.95, "in_the_perfect_crystal": 1.96}, {"element": "O", "count": 6, "mean_charge": -1.29, "in_the_perfect_crystal": -1.3}]}}}, "second_code": {"method": "Our DFT code repeated the stable states in r²SCAN as single points on VASP's structures and spins, with its own PAW files and its own energies of the elements. It then searched each for a lower electronic state, with the spin free and the atoms held. The structures, the band edges, any change in a larger supercell and any hydrogen-like estimate are taken from the first calculation, so those aren't checked.", "levels_above_valence_band": {"(+2/0)": {"VASP_eV": 1.91, "dft_eV": 1.98, "difference_as_percent_of_the_gap": 2.5}}, "formation_energy_from_the_elements_in_mid_gap": {"VASP_eV": 5.44, "dft_eV": 5.2, "difference_as_percent": -4.4}, "search_by_charge": {"+2": "It found no state more than 0.05 eV lower.", "0": "It found no state more than 0.05 eV lower."}}}, "HSE06": {"method": {"name": "HSE06 supercell at one k-point, with the atoms relaxed from where r²SCAN left them after a search in PBEsol, and also from where the other hybrid did, and corrected for its size, with r²SCAN's changes of energy in a larger supercell of 175 atoms", "program": "Our DFT code, after the semilocal runs in VASP 6.6.1, with our own scripts for the search, the relaxations and the size correction", "known_error": "As it's run here, against 9 measured levels of interstitials (all in Si or Ge), this method was 0.13 eV off on average, or 12% of the gap (28% at worst), where guessing mid-gap is 26% off. Any that it didn't find in the gap (2) count as at its edge. That missed our pass mark, since it lacked over a fifth of the levels. It gave no value for 1 more. The tests of the method as it's run here weren't blind: the calculation, and our rules for which values count, were refined after results on those cases had been seen, though nothing was fitted to them."}, "values": {"host_band_gap_eV": 3.06, "stable_charges": [2, 0], "transition_levels": [{"charges": "+2/0", "above_valence_band_eV": 2.03, "below_conduction_band_eV": 1.02}], "further_charges_may_be_stable": true}}, "DD-RSH-CAM": {"method": {"name": "DD-RSH-CAM supercell at one k-point, with the atoms relaxed from where r²SCAN left them after a search in PBEsol, and also from where the other hybrid did, and corrected for its size, with r²SCAN's changes of energy in a larger supercell of 175 atoms", "program": "Our DFT code, after the semilocal runs in VASP 6.6.1, with our own scripts for the search, the relaxations and the size correction", "known_error": "As it's run here, against 9 measured levels of interstitials (all in Si or Ge), this method was 0.23 eV off on average, or 20% of the gap (54% at worst), and mostly too high, where guessing mid-gap is 26% off. Any that it didn't find in the gap (2) count as at its edge. That missed our pass mark, since it lacked over a fifth of the levels. It gave no value for 1 more. The tests of the method as it's run here weren't blind: the calculation, and our rules for which values count, were refined after results on those cases had been seen, though nothing was fitted to them."}, "values": {"host_band_gap_eV": 4.49, "stable_charges": [2, 0], "transition_levels": [{"charges": "+2/0", "above_valence_band_eV": 3.14, "below_conduction_band_eV": 1.34}], "further_charges_may_be_stable": true}}}, "agreement": "The functionals r²SCAN, HSE06 and DD-RSH-CAM agree that this defect can turn positive (a donor level), and that it is stable at a charge of +2 and 0. A level counts here however deep it is, and needn't dope the crystal. Further charges may be stable in each. The one level that can be compared is (+2/0): r²SCAN, HSE06 and DD-RSH-CAM put it 63%, 66% and 70% of the way up their gaps, and differ by 7% of the gap. These results aren't independent: the hybrids start from r²SCAN's structures and spins, or from each other's, and try no other charge, and r²SCAN takes HSE06's band edges.", "formation_energy_from_the_elements_in_mid_gap": {"about": "The guest comes from its element at 0 K, and any atom that it replaces returns to its own, so no compound limits their chemical potentials. The Fermi level is in the middle of HSE06's gap, and each method has its own lowest charge there. The elements have r²SCAN's structures and magnetic orders in each method, but for weak moments and moves worth under 0.05 eV, and any change that r²SCAN found in a larger supercell is added in each. Unless it's noted otherwise, the r²SCAN and rev-vdW-DF2 values are VASP's, shifted by our DFT code's difference from it on single points in r²SCAN. The HSE06 value comes from the same code and supercells as its levels, with no dispersion forces. The rev-vdW-DF2 value comes from single points in VASP on r²SCAN's structures and spins, at each charge within 0.5 eV of the lowest in r²SCAN. HSE06's and rev-vdW-DF2's formation energies haven't been checked against measurements. The shift of VASP's values is 0.24 eV downwards.", "r²SCAN": {"program": "VASP, shifted towards our DFT code", "charge": 2, "energy_eV": 5.2}, "HSE06": {"program": "our DFT code", "charge": 2, "energy_eV": 5.38, "by_charge_with_fermi_level_at_valence_band_top_eV": {"+2": 2.33, "0": 6.39}}, "rev-vdW-DF2": {"program": "VASP, shifted towards our DFT code", "charge": 2, "energy_eV": 5.09}, "agreement": {"on_the_sign": "they agree", "spread_eV": 0.29, "spread_as_percent_of_the_mean_size": 6}}, "explaining_quantities": {"about": "These are for the first supercell, and the charges that came out stable, except those whose energy is only an estimate. Each functional relaxes from the last one's structure, and stops once it's predicted to gain under 8 meV more (16 in r²SCAN, after its first step), so distances may be a few hundredths of an Å off its own minimum, or still the last one's. One k-point can split bonds that should be equal, by as much as 6% for a soft centre in a narrow gap, and so a splitting of that size doesn't show a real distortion. A guest's move off its site may be false too. Orbitals are Kohn–Sham ones at the supercell's one k-point, which misses the band edges, and count from that functional's own valence-band top with no correction for the cell's charge, so they aren't transition levels. The nearest atoms needn't all be bonded.", "host_band_edges_on_r²SCAN's_structure_with_the_mean_potentials_aligned": {"r²SCAN": {"valence_band_top_eV": 0.0, "conduction_band_bottom_eV": 1.76}, "HSE06": {"valence_band_top_eV": -0.96, "conduction_band_bottom_eV": 2.07}}, "host_static_permittivity_in_r²SCAN_principal_values": [9.4, 9.4, 13.0], "r²SCAN": {"moments_and_shares": "within VASP's atomic spheres", "by_charge": {"+2": {"nearest_atoms_Å": {"O": [2.4, 2.7, 2.72, 2.96, 2.99], "Zn": [2.42, 2.42, 2.78], "Ga": [2.86]}, "largest_move_of_a_host_atom_Å": 1.63, "the_cell's_moment_μB": 0, "highest_filled_orbital": {"eV": -0.29, "percent_on_the_guest": 0}, "lowest_empty_orbital": {"eV": 2.65, "percent_on_the_guest": 0}}, "0": {"nearest_atoms_Å": {"Zn": [2.34, 2.34, 2.34], "O": [2.38, 2.38, 2.38, 2.54, 2.54, 2.55], "In": [2.87, 2.88, 2.88]}, "largest_move_of_a_host_atom_Å": 0.23, "the_cell's_moment_μB": 0, "highest_filled_orbital": {"eV": -0.17, "percent_on_the_guest": 2}, "lowest_empty_orbital": {"eV": 2.81, "percent_on_the_guest": 1}}}}, "HSE06": {"moments_and_shares": "Hirshfeld's and Voronoi's, in our DFT code", "by_charge": {"+2": {"nearest_atoms_Å": {"Zn": [2.42, 2.42, 2.73], "O": [2.42, 2.72, 2.73, 2.98, 3.01], "Ga": [2.86]}, "largest_move_of_a_host_atom_Å": 1.68, "the_cell's_moment_μB": 0, "highest_filled_orbital": {"eV": -0.26, "percent_on_the_guest": 0}, "lowest_empty_orbital": {"eV": 3.97, "percent_on_the_guest": 1}}, "0": {"nearest_atoms_Å": {"Zn": [2.34, 2.34, 2.34], "O": [2.36, 2.37, 2.37, 2.55, 2.56, 2.56], "In": [2.87, 2.88, 2.88]}, "largest_move_of_a_host_atom_Å": 0.21, "the_cell's_moment_μB": 0, "highest_filled_orbital": {"eV": -0.02, "percent_on_the_guest": 8}, "lowest_empty_orbital": {"eV": 4.12, "percent_on_the_guest": 1}}}}, "DD-RSH-CAM": {"moments_and_shares": "Hirshfeld's and Voronoi's, in our DFT code", "by_charge": {"+2": {"nearest_atoms_Å": {"Zn": [2.41, 2.41, 2.69], "O": [2.43, 2.74, 2.75, 3.0], "Ga": [2.86]}, "largest_move_of_a_host_atom_Å": 1.71, "the_cell's_moment_μB": 0, "highest_filled_orbital": {"eV": -0.14, "percent_on_the_guest": 0}, "lowest_empty_orbital": {"eV": 5.45, "percent_on_the_guest": 1}}, "0": {"nearest_atoms_Å": {"Zn": [2.33, 2.33, 2.33], "O": [2.36, 2.37, 2.37, 2.55, 2.56, 2.56], "In": [2.88, 2.89, 2.89]}, "largest_move_of_a_host_atom_Å": 0.2, "the_cell's_moment_μB": 0, "highest_filled_orbital": {"eV": 0.17, "percent_on_the_guest": 9}, "lowest_empty_orbital": {"eV": 5.6, "percent_on_the_guest": 1}}}}}, "structure": {"host": {"relaxed_in": "r²SCAN", "relaxed_by": "our DFT code", "cell": {"a": 3.311, "c": 25.765}, "sites": [["Zn", "3a", 0, 0, 0], ["In", "3a", 0, 0, 0.2157], ["Ga", "3a", 0, 0, 0.4317], ["O", "3a", 0, 0, 0.0977], ["O", "3a", 0, 0, 0.3553], ["O", "3a", 0, 0, 0.5074], ["O", "3a", 0, 0, 0.9235]], "starting_structure": "a calculated one from the Materials Project"}, "defect_in_r²SCAN": {"supercell_vectors_Å": [[-4.966, -8.601, 0.0], [4.966, -8.601, 0.0], [-1.655, -4.779, 8.588]], "the_16_nearest_atoms_from_the_guest_by_charge_Å": {"+2": [["O", 0.01, -1.69, 1.71], ["Zn", -2.27, 0.81, -0.22], ["Zn", 2.27, 0.8, -0.21], ["O", 1.74, 0.45, -2.02], ["O", -1.74, 0.48, -2.03], ["Zn", 0.02, -2.78, -0.06], ["Ga", 0.01, -0.23, 2.85], ["O", -1.63, 0.49, 2.42], ["O", 1.65, 0.5, 2.44], ["O", 1.67, 2.44, 0.56], ["O", -1.69, 2.45, 0.56], ["O", 0.03, -2.4, -1.92], ["In", 0.0, -0.52, -3.05], ["Zn", 0.0, 3.34, -0.01], ["O", -3.34, -0.52, 0.6], ["O", 3.35, -0.52, 0.6]], "0": [["Zn", -1.81, -1.05, 1.03], ["Zn", 1.81, -1.04, 1.05], ["Zn", 0.01, 2.1, 1.03], ["O", -1.84, -1.06, -1.06], ["O", 1.85, -1.06, -1.07], ["O", 0.01, 2.13, -1.06], ["O", -0.01, -2.0, 1.56], ["O", -1.74, 1.02, 1.55], ["O", 1.73, 1.02, 1.56], ["In", -1.69, 0.98, -2.1], ["In", 0.0, -1.94, -2.12], ["In", 1.69, 0.98, -2.12], ["O", 0.0, 0.01, -3.07], ["O", 1.68, -0.96, 3.39], ["O", -1.67, -0.96, 3.42], ["O", 0.0, 1.94, 3.43]]}}}, "notes": {"on all the methods": ["Where this defect is positive, the Ar atom itself probably stays neutral, and the carriers lie mostly on the host's atoms, so those levels aren't Ar's own. It wasn't tested whether the same distortion would hold them without the Ar, and no barrier to it was calculated.", "Charges from +2 to −2 were calculated, in a supercell of 63 atoms whose images lie 9.9 Å apart. There, at one mean-value k-point, away from Γ, VASP relaxed 117 defect structures with PBEsol, and then, with r²SCAN, the best at each charge that the defect held. A relaxation stops, often at its first step in the second functional, once it is predicted to gain under 4 meV more in the first or 8 meV in the second (16 after its first step), and that gain is counted. One that runs out of steps may have up to 50 meV left. The size correction (after Kumagai and Oba) uses a static permittivity of 9.4 to 13.0 by axis. Of the structures in PBEsol, 72 began from random places, at charges of +2, +1 and 0, and six of these came to no usable end. An earlier best structure at each such charge was also relaxed further in PBEsol, towards a tolerance of 0.2 meV. Where PBEsol left other forms near the best there, the lowest few were relaxed in r²SCAN too. Last, three in PBEsol began from the best structure of a nearby charge. That stage, with its finds carried to nearby charges, lowered the first supercell's own state by 2.23 eV at +2 and 0.08 eV at +1.", "The search didn't go past a charge of +2, at which two O are bonded to each other. Such a state can often take a further hole, so a higher charge may be stable.", "Only its likeliest places and some random ones were calculated, so a lower one may have been missed.", "A guest that takes a host atom's site, and leaves that atom between the others, can count as this defect too, but the search often misses such forms. The values aren't compared with those of the two as separate defects, which may cost less.", "Only the nearest neighbours are listed, so longer bonds may be left out.", "Every value leaves out spin–orbit coupling, which in r²SCAN narrows the host's gap by 0.02 eV (1%).", "The host was relaxed with its symmetry kept. On a coarser k-mesh that both codes took, VASP's gap with the supercell's PAW files differs from our DFT code's in HSE06 by −0.051 eV (−1.7%), and in DD-RSH-CAM by −0.065 eV (−1.5%). The conduction-band bottom is set by our DFT code's gap, so depths below it from VASP's cells would change by as much against VASP's own.", "DD-RSH-CAM's share of exact exchange comes from the electronic permittivity in r²SCAN, and wasn't made self-consistent. Fitted to the screening in the random-phase approximation on r²SCAN's bands, its inverse range is 1.45 Å⁻¹.", "The search can still miss a lower structure. In 91 settled defects of a random sample, twelve further random starting structures at each charge that they held lowered the least energy at some Fermi level by over 0.1 eV in 11, in r²SCAN's first supercell. The median of those falls was 0.4 eV (17% of the gap), and the largest 1.9 eV. Counting unstable charges too, 27 of 424 states fell by over 0.1 eV. This record's search had one more round than was tested there, and how often that still misses a structure wasn't measured.", "At a charge of +1, the search's last stage replaced its earlier state, for a gain of under 0.5 eV. That earlier state could still be the lower in a larger supercell or a hybrid.", "To scale any error here, 0.1 eV is 3.3% of this crystal's gap in HSE06. The tests and other runs of ours that the methods' notes cite mostly used earlier builds of the programs."], "on r²SCAN": ["Aligned by the mean electrostatic potential, HSE06's valence-band top lies 0.96 eV below r²SCAN's, and its conduction-band bottom 0.32 eV above r²SCAN's, whose gap is 1.76 eV with the supercell's settings. Unless it is said below, a deep level stays put while those edges move, so its depth changes by that edge's shift.", "With r²SCAN, VASP also relaxed the states that are stable or nearly so in a larger supercell, of 175 atoms whose images lie 12.8 Å apart, and corrected them likewise. That changed their energies by −0.43 eV at +2, −0.40 eV at +1 and −0.12 eV at 0. The results include those changes, while the structures and the relaxation that follows a capture are the first cell's. Any other charge takes the change of the nearest one that was repeated. Counting from the valence-band top, the first cell alone gave (+2/0) at 1.75 eV. A still larger cell might move (+2/0) and the formation energy by up to as much again, either way.", "The level (+2/0) takes more than one electron at once (negative U), and there the charge +1 lies 0.11 eV higher.", "At a charge of 0, it has 3 Zn at 2.34 Å, 6 O at 2.38 to 2.55 Å and 3 In at 2.88 Å. At a charge of +2, it has 3 O at 2.40 to 2.72 Å, 3 Zn at 2.42 to 2.78 Å and 1 Ga at 2.86 Å, and one O atom has moved 1.6 Å away from it, and two O have formed a bond of 1.47 Å.", "At a charge of 0 the defect can capture a hole from the valence-band top, which frees 1.79 eV. Its luminescence isn't settled, since with the atoms held the charge of +1 didn't stay on the defect, so these numbers are only for information. The atoms then rearrange, by 15.7 amu^½ Å in mass-weighted distance, and give 1.15 eV to phonons, so the emission peaks at 0.65 eV. Of that relaxation, 0.14 eV is the correction for the cell's size, mostly for the ions' polarisation beyond it. The motion and its forces are only those within the cell. An atom moves by 1.5 Å or more, even to the nearest copy of the final structure. By the forces that set off that motion, the phonons' mean energy is 10 meV, and so the Huang–Rhys factor is 111. That makes the band 0.26 eV wide at half its height in the cold, and 0.58 eV at 300 K. The two states' parabolas cross 0.09 eV up, which is the classical barrier to capture without light. Any error in HSE06's gap passes into these energies. This capture is at the level (+1/0), 1.79 eV above the valence-band top and 1.24 eV below the conduction-band bottom. That isn't among the levels above, since the state at a charge of +1 misses being stable by 0.11 eV where it comes nearest. In that state, with one unpaired electron and 85% of the atoms' spin on two O, it has 3 Zn at 2.37 to 2.79 Å, 4 O at 2.50 to 2.82 Å and 1 Ga at 2.88 Å, and one O atom has moved 1.7 Å away from it.", "HSE06 often makes so wide a gap too narrow, by a few tenths of an eV or, in the widest, by over 2 eV, so levels may lie further from one edge or both than is given, and one just inside the true gap may be missed. The edges' error also passes into the formation energies of charged states, and of those with a shallow or localised carrier.", "At a charge of +2, some of the holes are in a bond between the host's own O atoms. In r²SCAN the lowest such bond that we found in the perfect crystal, calculated likewise, has its own level (+2/0) 0.15 eV below the valence-band top. To move two of the defect's holes into one far away would cost 4.11 eV at +2.", "The chemical potentials rest on energies at 0 K in r²SCAN, by our DFT code, of the elements, the host and any competing phases, each relaxed within its symmetry and searched for lower magnetic states in small cells. Those phases were picked from lists of known and predicted crystals by earlier calculations and learned potentials' estimates, so one may have been missed. Unmeasured cells that seem to be only the host with a little of the guest weren't counted.", "Between the charges +2 and 0 this Ar's Bader charge changes by only 0.06 e, so the carriers that make that difference probably lie mostly on the host's atoms."], "on HSE06": ["Our DFT code then relaxed the perfect cell and four of the defect's structures in HSE06, on the same lattice. The perfect cell's atoms moved by up to 0.01 Å, which gained 0.02 eV, and the defect's structures were given the same moves beforehand. The valence-band top and the gap of 3.06 eV are HSE06's by our DFT code for the crystal's own cell, whose atoms were relaxed likewise, but on a k-mesh and with its symmetry kept. That widened the gap by 0.03 eV.", "At each structure's end our DFT code searched for a lower electronic state, with the net spin free. The atoms were held in that search, so it can miss a state that is lower only once they have moved. For the states that count it found none more than 0.03 eV lower.", "At a charge of +1 the defect was also relaxed from the structure and spin that it has in DD-RSH-CAM, which gave no clearly lower state that it holds tightly.", "With r²SCAN, VASP also relaxed the states that are stable or nearly so in a larger supercell, of 175 atoms whose images lie 12.8 Å apart, and corrected them likewise. That changed their energies by −0.43 eV at +2, −0.40 eV at +1 and −0.12 eV at 0. HSE06 wasn't run in that cell, and its energies at those charges are given the same changes. A still larger cell might move a level by up to as much again, either way. Any other charge takes the change of the nearest one that was repeated.", "As the Fermi level rises through the gap, the defect's charge goes from +2 to 0. (+2/0) lies 2.03 eV above the valence-band top and 1.02 eV below the conduction-band bottom. It takes more than one electron at once (negative U), and there the charge +1 lies 0.37 eV higher. No negative state was found to be stable in the gap.", "Counting from the valence-band top, the study from r²SCAN's energies, in HSE06's gap of 3.03 eV on r²SCAN's structure, has (+2/0) at 1.91 eV.", "At a charge of 0, it has 3 Zn at 2.34 Å, 6 O at 2.36 to 2.56 Å and 3 In at 2.87 Å. At a charge of +2, it has 3 Zn at 2.42 to 2.73 Å, 3 O at 2.42 to 2.73 Å, 1 Ga at 2.86 Å and 1 In at 3.12 Å, and one O atom has moved 1.7 Å away from it, and two O have formed a bond of 1.43 Å.", "The defect's own relaxation in HSE06 gained 0.08 eV at +2, 0.09 eV at +1 and 0.03 eV at 0.", "The following capture's numbers are only for information, and aren't settled, since one of its two states isn't counted as stable. At a charge of 0 the defect can capture a hole from the valence-band top, which frees 1.67 eV. Its luminescence isn't settled, since in one parabola the forces would account for under half of the relaxation within the cell (as where a bond forms or breaks, or more rarely where one k-point sets the two states' unlike orientations apart in energy), so these numbers are only for information. The atoms then rearrange, by 15.4 amu^½ Å in mass-weighted distance, and give 1.66 eV to phonons, so the emission peaks at 0.01 eV. Of that relaxation, 0.21 eV is the correction for the cell's size, mostly for the ions' polarisation beyond it. The motion and its forces are only those within the cell. An atom moves by 1.5 Å or more, even to the nearest copy of the final structure. By the forces that set off that motion, the phonons' mean energy is 18 meV, and so the Huang–Rhys factor is 90. That makes the band 0.41 eV wide at half its height in the cold, and 0.70 eV at 300 K. The two states' parabolas cross 0.00 eV up, which is the classical barrier to capture without light. Any error in HSE06's gap passes into these energies. The two charges' structures weren't found in matching places and orientations, and copies that are alike in the crystal can differ in energy in this supercell at its one k-point. So the final state was relaxed again from its copy nearest the initial structure, and ended 0.11 eV higher. The relaxation above is to the state as first found, and is unsure by at least that difference, which is 7% of it. This capture is at the level (+1/0), 1.67 eV above the valence-band top and 1.39 eV below the conduction-band bottom. That isn't among the levels above, since the state at a charge of +1 misses being stable by 0.37 eV where it comes nearest. In that state, with one unpaired electron and 90% of the atoms' spin on two O, it has 3 Zn at 2.36 to 2.80 Å and 4 O at 2.46 to 2.85 Å, and one O atom has moved 1.6 Å away from it.", "HSE06 often makes so wide a gap too narrow, by a few tenths of an eV or, in the widest, by over 2 eV, so levels may lie further from one edge or both than is given, and one just inside the true gap may be missed.", "At a charge of +2, some of the holes are in a bond between the host's own O atoms. In HSE06 the lowest such bond that we found in the perfect crystal, calculated likewise, has its own level (+2/0) 0.03 eV above the valence-band top. To move two of the defect's holes into one far away would cost 4.01 eV at +2."], "on DD-RSH-CAM": ["Our DFT code then relaxed the perfect cell and four of the defect's structures in DD-RSH-CAM, on the same lattice. The perfect cell's atoms moved by up to 0.02 Å, which gained 0.06 eV, and the defect's structures were given the same moves beforehand. The valence-band top and the gap of 4.49 eV are DD-RSH-CAM's by our DFT code for the crystal's own cell, whose atoms were relaxed likewise, but on a k-mesh and with its symmetry kept. That widened the gap by 0.06 eV. DD-RSH-CAM's share of exact exchange falls from 100% at short range to 24% at long range, which is the inverse of the crystal's electronic permittivity, and is half way between at 0.3 Å.", "At each structure's end our DFT code searched for a lower electronic state, with the net spin free. The atoms were held in that search, so it can miss a state that is lower only once they have moved. For the states that count it found none more than 0.03 eV lower.", "At a charge of +1 the defect was also relaxed from the structure and spin that it has in HSE06, which gave no clearly lower state that it holds tightly.", "With r²SCAN, VASP also relaxed the states that are stable or nearly so in a larger supercell, of 175 atoms whose images lie 12.8 Å apart, and corrected them likewise. That changed their energies by −0.43 eV at +2, −0.40 eV at +1 and −0.12 eV at 0. DD-RSH-CAM wasn't run in that cell, and its energies at those charges are given the same changes. A still larger cell might move a level by up to as much again, either way. Any other charge takes the change of the nearest one that was repeated.", "As the Fermi level rises through the gap, the defect's charge goes from +2 to 0. (+2/0) lies 3.14 eV above the valence-band top and 1.34 eV below the conduction-band bottom. It takes more than one electron at once (negative U), and there the charge +1 lies 0.41 eV higher. No negative state was found to be stable in the gap.", "Counting from the valence-band top, the study from r²SCAN's energies, in HSE06's gap of 3.0 eV, has (+2/0) at 1.91 eV. That puts (+2/0) 1.12 eV below HSE06's conduction-band bottom.", "At a charge of 0, it has 3 Zn at 2.33 Å, 6 O at 2.36 to 2.56 Å and 3 In at 2.89 Å. At a charge of +2, it has 3 Zn at 2.41 to 2.69 Å, 3 O at 2.43 to 2.75 Å, 1 Ga at 2.86 Å and 1 In at 3.14 Å, and one O atom has moved 1.7 Å away from it, and two O have formed a bond of 1.40 Å.", "The defect's own relaxation in DD-RSH-CAM gained 0.14 eV at +2, 0.17 eV at +1 and 0.04 eV at 0.", "The following capture's numbers are only for information, and aren't settled, since one of its two states isn't counted as stable. At a charge of 0 the defect can capture a hole from the valence-band top, which frees 2.73 eV. Its luminescence isn't settled, since in one parabola the forces would account for under half of the relaxation within the cell (as where a bond forms or breaks, or more rarely where one k-point sets the two states' unlike orientations apart in energy), so these numbers are only for information. The atoms then move, by 14.7 amu^½ Å in mass-weighted distance, and give 1.89 eV to phonons, so the emission peaks at 0.84 eV. Of that relaxation, 0.24 eV is the correction for the cell's size, mostly for the ions' polarisation beyond it. The motion and its forces are only those within the cell. By the forces that set off that motion, the phonons' mean energy is 29 meV, and so the Huang–Rhys factor is 64. That makes the band 0.56 eV wide at half its height in the cold, and 0.77 eV at 300 K. The two states' parabolas cross 0.09 eV up, which is the classical barrier to capture without light. Any error in DD-RSH-CAM's gap passes into these energies. The two charges' structures weren't found in matching places and orientations, and copies that are alike in the crystal can differ in energy in this supercell at its one k-point. So the final state was relaxed again from its copy nearest the initial structure, and ended 0.10 eV higher. The relaxation above is to the state as first found, and is unsure by at least that difference, which is 5% of it. This capture is at the level (+1/0), 2.73 eV above the valence-band top and 1.75 eV below the conduction-band bottom. That isn't among the levels above, since the state at a charge of +1 misses being stable by 0.41 eV where it comes nearest. In that state, with one unpaired electron and 92% of the atoms' spin on two O, it has 2 Zn at 2.35 to 2.40 Å and 4 O at 2.41 to 2.82 Å, and one O atom has moved 1.5 Å away from it.", "In our tests on oxides of Zn, Cd or main-group metals, DD-RSH-CAM's gap was usually wider than the measured one, in nine of them by 0.7 eV on average. So this gap may be too wide, and levels may lie nearer one edge or both than is given.", "At a charge of +2, some of the holes are in a bond between the host's own O atoms. In DD-RSH-CAM the lowest such bond that we found in the perfect crystal, calculated likewise, has its own level (+2/0) 1.17 eV above the valence-band top. To move two of the defect's holes into one far away would cost 3.94 eV at +2."]}, "run_times": ["HSE06 single point, with a search for lower states, in our DFT code (63 atoms): 171 s on 8 vCPUs (AMD EPYC).", "HSE06 relaxation, with a search for lower states, in our DFT code, 2 runs (63 to 64 atoms): 124 to 2,575 s each on 8 vCPUs (AMD EPYC, Intel Xeon).", "HSE06 band edges of the host in our DFT code (7 atoms): 11 s on 16 vCPUs (AMD EPYC).", "HSE06 relaxation of the host's own cell in our DFT code (7 atoms): 36 s on 8 vCPUs (AMD EPYC).", "HSE06 band edges of the host in our DFT code (7 atoms): 19 s on 8 vCPUs (AMD EPYC).", "HSE06 relaxation, with a search for lower states, in our DFT code, 4 runs (64 atoms): 13 to 27 s each on one H200.", "DD-RSH-CAM single point, with a search for lower states, in our DFT code (63 atoms): 296 s on 8 vCPUs (AMD EPYC).", "DD-RSH-CAM relaxation, with a search for lower states, in our DFT code, 2 runs (63 to 64 atoms): 214 to 989 s each on 8 vCPUs (AMD EPYC).", "DD-RSH-CAM band edges of the host in our DFT code (7 atoms): 19 s on 16 vCPUs (AMD EPYC).", "DD-RSH-CAM relaxation of the host's own cell in our DFT code (7 atoms): 60 s on 8 vCPUs (AMD EPYC).", "DD-RSH-CAM band edges of the host in our DFT code (7 atoms): 63 s on 8 vCPUs (Intel Xeon).", "DD-RSH-CAM relaxation, with a search for lower states, in our DFT code, 3 runs (64 atoms): 27 to 34 s each on one H100.", "DD-RSH-CAM relaxation, with a search for lower states, in our DFT code (64 atoms): 35 s on one H200.", "HSE06 single point, with a search for lower states, in our DFT code (64 atoms): 16 s on one H200.", "DD-RSH-CAM single point, with a search for lower states, in our DFT code (64 atoms): 27 s on one H200.", "HSE06 single point of a reference in our DFT code (1 atoms): 6 s on 8 vCPUs (AMD EPYC).", "r²SCAN single point, with a search for lower states, in our DFT code, 3 runs (63 to 64 atoms): 30 to 71 s each on 8 vCPUs (AMD EPYC, Intel Xeon).", "r²SCAN single point of a reference in our DFT code (1 atoms): 6 s on 8 vCPUs (Intel Xeon)."]}